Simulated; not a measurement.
{"material": "amorphous Ge₁₆Ag₁₂Te₇₂", "family": "selector and phase-change alloys", "design": {"base": "Te", "second": "Ag", "second_percent": 12, "third": "Ge", "third_percent": 16, "fourth": null, "fourth_percent": 0}, "nominal_atomic_percent": {"Ag": 12.0, "Ge": 16.0, "Te": 72.0}, "method": "One cell of this glass, which learned potentials quenched from the melt and DFT then relaxed. One cell's values scatter about the glass's. The melts were cooled under a load, which was chosen to bring six trial glasses near their measured densities. So fast a quench leaves more disorder than a real glass has, and the composition may really crystallise or unmix. VASP then calculated the cells in r²SCAN+rVV10 at one k-point, without spin. A cell counts as relaxed if no force is over 0.15 eV/Å. A learned potential proposes how the ions follow a strain or a field, and directions in which it slides are pinned. That can leave one cell's modulus a fifth too high. The moduli are Voigt's averages, an upper bound. Neighbours are counted within 0.4 Å of the sum of their covalent radii but not across four-membered rings, and their means are over the atoms. The mean bond length averages each kind of bond's median. The formation energy is from the elements' crystals and molecules, whose runs had their own cutoff and k-meshes, with no correction. The electrons' responses are plain r²SCAN's. The spectrum is of independent electrons on a finer mesh, with the empty bands raised by HSE06's shift. Tauc's line is fitted where α is 100,000 to 400,000 per cm. The index is at 1550 nm, from that spectrum alone. The index leaves out the defects' absorption, below the Tauc gap or under 0.25 eV in r²SCAN. A nearly gapless cell's index can be a fifth from the others'.", "check_against_measurements": {"summary": "Against measurements on chalcogenide films and glasses, this method's mean error, and its root-mean-square error in a change, were: density 3% low and 4% (32 cases, and 1 with no value); Young's modulus 14% low and 20% (32 cases); index 7% high and 11% (18 cases); dielectric constant κ 4% high and 24% (8 cases, and 2 with no value); Tauc gap 22% low and 29% (27 cases). Over amorphous materials of all sorts, they were 1% high and 2% for 50 bond lengths, and 1% high and 13% for 53 coordination numbers. Between like materials the Tauc gap did no better than predicting no change. There were too few cases to judge dielectric constant κ. No formation energy or thermal conductivity was compared.", "properties": {"density": {"bar": "met", "least_change_taken_as_resolved": "10%"}, "Young's modulus": {"bar": "missed, with an error in a change of 20%, against a bar of 13% and 44% for predicting no change", "least_change_taken_as_resolved": "22%"}, "refractive index": {"bar": "missed, with an error in a change of 11%, against a bar of 3.5% and 22% for predicting no change", "least_change_taken_as_resolved": "13%"}, "mean bond length": {"bar": "missed, with an error in a change of 2.7% among films, against a bar of 2% and 22% for predicting no change", "least_change_taken_as_resolved": "4%"}, "mean coordination number": {"bar": "missed, with an error in a change of 13% (15% among films), against a bar of 10% and 69% for predicting no change", "least_change_taken_as_resolved": "17%"}}, "failed": {"Tauc gap, between like materials": "an error in a change of 29%, against a bar of 9% and 24% for predicting no change"}}, "atoms_in_the_cell": {"Ag": 12, "Ge": 16, "Te": 72}, "density_g_per_cm3": 6.038, "youngs_modulus_gpa": 29.379, "mean_coordination": 3.1, "mean_bond_length_angstrom": 2.802, "formation_energy_ev_per_atom": 0.061, "bulk_modulus_gpa": 23.305, "shear_modulus_gpa": 11.388, "failures": [], "structure_from_the_learned_potential": {"cubic_cell_side_angstrom": 14.485, "positions_angstrom": {"Ag": [[0.712, 1.133, 3.527], [11.606, 8.508, 9.5], [4.54, 13.319, 11.254], [4.032, 8.109, 5.373], [0.382, 9.22, 7.2], [11.563, 8.602, 1.52], [7.264, 10.431, 14.352], [2.921, 14.213, 8.607], [13.558, 2.903, 5.056], [0.258, 5.675, 11.323], [1.087, 9.787, 11.587], [4.015, 6.077, 2.589]], "Ge": [[9.934, 1.191, 6.145], [5.847, 9.112, 3.825], [11.984, 4.818, 0.014], [2.635, 2.156, 1.728], [14.366, 0.993, 13.775], [4.307, 11.073, 8.003], [11.661, 14.18, 3.504], [9.22, 0.024, 3.011], [8.917, 11.974, 12.589], [3.302, 2.284, 5.858], [10.048, 0.931, 0.266], [9.461, 7.201, 10.089], [11.991, 13.782, 12.134], [3.481, 13.182, 4.878], [6.739, 2.483, 1.584], [8.051, 3.461, 8.856]], "Te": [[13.172, 5.867, 4.253], [4.953, 5.585, 5.266], [2.21, 4.018, 8.385], [6.158, 9.176, 7.733], [4.304, 0.882, 3.454], [5.718, 8.173, 1.316], [3.659, 8.95, 12.625], [10.031, 5.165, 11.711], [8.193, 8.349, 4.679], [6.977, 2.52, 4.203], [12.863, 4.034, 9.935], [2.681, 11.724, 9.946], [2.66, 0.21, 14.315], [11.622, 1.816, 12.721], [0.016, 13.858, 11.627], [13.436, 8.678, 4.858], [10.2, 2.09, 8.54], [14.271, 2.517, 8.055], [8.804, 8.385, 13.409], [0.16, 7.605, 0.602], [12.577, 6.889, 12.741], [4.604, 3.899, 0.904], [10.227, 13.014, 10.445], [12.992, 10.576, 10.569], [2.34, 1.764, 10.393], [8.424, 10.695, 8.263], [11.952, 9.928, 13.624], [7.803, 3.504, 11.402], [2.688, 10.332, 6.118], [11.447, 12.64, 14.457], [12.393, 0.37, 5.977], [7.969, 6.578, 0.929], [7.192, 8.027, 11.2], [10.686, 5.514, 6.376], [13.972, 11.753, 8.216], [8.047, 0.049, 13.055], [1.674, 3.894, 4.343], [0.262, 10.391, 14.213], [10.385, 10.284, 3.379], [12.83, 11.871, 3.152], [4.87, 5.359, 9.148], [9.811, 2.718, 3.984], [1.799, 6.016, 6.236], [11.552, 11.842, 6.848], [2.027, 11.703, 3.259], [0.932, 3.406, 13.003], [6.247, 0.009, 0.8], [4.839, 4.976, 11.991], [0.615, 13.53, 1.722], [6.715, 14.18, 9.575], [12.691, 1.837, 2.367], [2.619, 6.329, 12.962], [0.902, 7.814, 9.537], [4.377, 1.382, 12.267], [6.278, 11.712, 3.735], [1.927, 7.956, 2.781], [8.329, 5.967, 7.968], [3.676, 7.923, 9.348], [8.493, 13.646, 5.504], [11.077, 6.058, 2.346], [5.933, 2.421, 7.933], [7.574, 5.649, 4.173], [12.666, 6.194, 8.207], [0.025, 4.512, 0.949], [1.531, 0.14, 6.105], [11.15, 9.075, 6.679], [5.304, 13.401, 7.227], [8.512, 11.826, 1.964], [5.022, 11.75, 13.582], [3.222, 10.108, 0.786], [8.904, 3.348, 0.5], [6.91, 11.465, 10.627]]}}, "structure_relaxed_by_dft": {"cubic_cell_side_angstrom": 14.739, "positions_angstrom": {"Ag": [[0.575, 0.868, 3.635], [12.095, 8.56, 9.412], [4.241, 12.806, 12.131], [4.086, 8.329, 5.18], [0.173, 9.433, 7.197], [11.634, 9.112, 1.504], [7.389, 10.671, 14.519], [2.786, 14.424, 8.61], [12.881, 3.305, 4.993], [0.17, 5.867, 11.382], [1.111, 9.836, 11.763], [4.823, 6.144, 2.613]], "Ge": [[9.981, 1.107, 6.671], [6.009, 9.24, 3.72], [12.079, 5.141, 14.65], [2.721, 2.547, 1.562], [0.176, 0.933, 14.12], [4.456, 11.371, 8.16], [11.773, 14.706, 3.778], [9.222, 0.164, 3.422], [8.808, 12.442, 12.829], [2.914, 1.994, 5.816], [10.266, 0.954, 0.192], [9.944, 7.316, 10.123], [12.223, 14.112, 12.566], [3.324, 12.969, 5.055], [6.861, 2.363, 1.683], [8.347, 3.575, 9.157]], "Te": [[13.555, 6.506, 4.03], [4.744, 5.641, 5.409], [2.306, 4.024, 8.656], [6.396, 9.532, 7.95], [3.964, 0.91, 3.425], [5.996, 8.278, 1.131], [3.633, 8.822, 12.66], [10.402, 5.411, 11.932], [8.308, 8.236, 4.563], [6.576, 2.088, 4.291], [13.029, 4.266, 9.818], [2.717, 11.943, 10.046], [2.799, 0.383, 14.572], [11.747, 1.907, 12.919], [0.002, 13.999, 12.0], [13.753, 9.189, 4.704], [10.088, 1.657, 9.193], [14.667, 2.438, 8.513], [9.153, 8.783, 13.569], [0.33, 7.506, 0.454], [12.968, 7.156, 12.972], [4.957, 3.946, 0.774], [10.589, 13.058, 10.83], [13.342, 10.678, 10.68], [2.308, 1.637, 10.506], [8.614, 11.095, 8.735], [12.239, 10.366, 13.934], [8.079, 3.847, 11.732], [2.791, 10.487, 6.31], [11.534, 13.01, 0.197], [12.529, 0.685, 6.249], [8.424, 6.718, 0.709], [7.73, 8.377, 11.25], [11.535, 5.62, 6.005], [14.24, 11.944, 8.367], [8.126, 0.329, 13.295], [1.059, 3.606, 4.627], [0.307, 10.406, 14.407], [10.699, 10.561, 3.629], [13.017, 12.356, 3.484], [4.984, 5.548, 9.138], [9.476, 2.816, 4.765], [2.016, 5.92, 6.075], [11.699, 12.381, 7.123], [2.05, 11.607, 3.143], [0.756, 3.455, 13.107], [6.51, 14.641, 0.787], [5.066, 5.043, 11.95], [0.653, 13.536, 1.774], [6.535, 0.05, 9.671], [13.0, 1.886, 2.475], [2.687, 6.162, 12.906], [0.959, 8.048, 9.602], [4.472, 0.886, 12.216], [6.587, 11.813, 3.834], [2.293, 7.337, 2.73], [8.97, 5.894, 8.059], [3.773, 8.158, 9.397], [8.851, 13.653, 5.82], [11.211, 6.522, 2.165], [6.163, 2.73, 8.099], [7.53, 5.765, 3.622], [13.409, 6.41, 8.024], [14.6, 4.526, 0.82], [1.288, 14.451, 6.123], [10.73, 9.737, 7.172], [5.276, 13.739, 7.252], [8.79, 12.046, 2.079], [4.957, 11.907, 14.59], [3.311, 9.709, 0.684], [9.194, 3.275, 1.019], [6.813, 12.18, 10.922]]}}, "run_times": ["melt and quench on the learned potential PET-MAD-S 1.6 (with VASP's single points, to correct its pressure), 6 runs (100 atoms): 4,481 to 6,094 s each on 4 vCPUs (AMD EPYC).", "r²SCAN+rVV10 relaxation in VASP, 6 runs (100 atoms): 717 to 4,067 s each on 16 vCPUs (AMD EPYC, Intel Xeon).", "a step, with no result, 4 runs: 78 to 155 s each on 16 vCPUs (AMD EPYC, Intel Xeon).", "r²SCAN+rVV10 elastic constants in VASP, 5 runs (100 atoms): 783 to 2,029 s each on 16 vCPUs (AMD EPYC, Intel Xeon).", "HSE06 levels in VASP, 4 runs (100 atoms): 336 to 352 s each on 16 vCPUs (AMD EPYC).", "r²SCAN optical spectrum in VASP, 4 runs (100 atoms): 745 to 1,123 s each on 16 vCPUs (AMD EPYC).", "r²SCAN+rVV10 elastic constants in VASP, with no result: 200 s on 16 vCPUs (Intel Xeon)."]}